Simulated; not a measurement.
{"formula": "La4Pd2Au5", "space_group": "P2/m", "property": "optical response and colour of a metal", "method": {"name": "r²SCAN", "program": "dft", "known_error": "In our tests on 21 metals, its reflectance near 633 nm missed the measured one by 4 percentage points in the median, but by 19 to 28 in copper, TiN and AuAl₂, and in an earlier test by 38 in VN."}, "notes": ["The spectrum is that of independent particles, without local fields or spin–orbit coupling. The free electrons' damping isn't calculated, but taken as 0.1 eV. The transitions between bands are smeared by 0.1 eV, and their lifetimes, which would smooth peaks and dips, are left out.", "A reflectance is a flat surface's at normal incidence, and the colour is that of its mirror reflection in daylight. They and ε are means over polarisations. The film is free-standing and has that mean ε, and the sunlight is AM1.5G. The sphere is far smaller than the wavelength, and a value for a range is a mean over photon energy.", "r²SCAN puts the filled d bands of Au too high, so any transitions from them begin too low, in a true metal by some tenths of an eV. r²SCAN misplaces the f levels of La, so the transitions from or to them are unreliable.", "The lowest plasmon is taken as the first energy at which ε₁ rises through zero with an ε₂ under 2, or under 5 if that zero is sharp. The strongest peak of energy loss can lie far higher. Over 8 eV ε₁ often grazes zero, so the plasmon can be many eV wide, and another zero could have counted. Its energy hasn't been tested against measurement."], "structure": {"cell": {"a": 7.515, "b": 3.955, "c": 9.124, "beta": 91.48}, "sites": [["La", "2m", 0.2464, 0, 0.6114], ["La", "2m", 0.2846, 0, 0.144], ["Pd", "2n", 0.4436, 0.5, 0.36], ["Au", "1b", 0, 0.5, 0], ["Au", "2n", 0.0758, 0.5, 0.3552], ["Au", "2n", 0.3497, 0.5, 0.8821]], "relaxed_in": "r²SCAN", "starting_structure": "a calculated one from the Alexandria database"}, "values": {"unscreened_plasma_energy_of_free_electrons_eV": 3.37, "least_unscreened_plasma_energy_over_polarisations_eV": 3.14, "polarisation_of_plasmon_and_onset": "in the direction in which the crystal conducts best", "lowest_plasmon_eV": 10.68, "interband_onset_eV": null, "reflectance_percent": {"450 nm": 41, "550 nm": 42, "633 nm": 49, "650 nm": 50}, "permittivity_at_633_nm": {"ε1": -3.0, "ε2": 12}, "interband_ε2": {"0.5 eV": 68, "0.75 eV": 46, "1 eV": 30, "1.25 eV": 21, "1.5 eV": 16, "2 eV": 11, "3 eV": 11, "5 eV": 7.4}, "plasmonic_quality_−ε1/ε2_at_633_nm": 0.25, "colour_CIELAB": {"L*": 72, "a*": 5, "b*": 2, "C*": 6}, "sunlight_absorbed_by_an_opaque_piece_percent": 44, "daylight_through_a_10_nm_film_percent": 40, "width_of_hyperbolic_range_eV": 0.0, "absorption_of_a_small_sphere_in_water_um2_per_um3": {"400 to 700 nm": 21, "700 to 1350 nm": 7.5}, "mean_interband_ε2_from_800_to_2500_nm": 34}, "ground_state": {"method": "r²SCAN", "program": "dft", "energy_above_hull_meV_per_atom": 32, "magnetic_order": "none"}, "notes_on_the_results": {"notes": ["The free electrons' plasma energy is 3.37 eV (3.6 along b, 3.4 at 20° from c and 3.1 at 21° from a). The plasmon is given for light polarised in the direction in which the crystal conducts best. That polarisation's ε₁ first rises through zero at 2.00 eV, but with an ε₂ of 7.1 that is too damped to count as a plasmon. The lowest zero that is sharp, or has little loss, is the plasmon at 10.68 eV.", "For light polarised in the direction in which the crystal conducts best, the ε₂ of the transitions between bands is already over 1 at 0.3 eV, the lowest energy that is looked at, so no onset is given. A clear window, in which it stays under 1 just above the plasmon, is looked for only where the plasmon lies under 5 eV.", "At 633 nm, by axis, ε is −4.9 + 14i at 9° from c, −3.6 + 14i nearly perpendicular to the bc plane and −0.34 + 7.3i along b. Depending on the polarisation, the reflectance runs from 38 to 56%, a contrast of 18 points.", "The absorption of a small sphere of it in water has no strong, clear peak between 0.5 and 5 eV, but rises to 58 μm² per μm³ by 5 eV. The sphere's plasmon needs ε₁ near −3.5 and a small ε₂.", "From 2.62 eV to 5.82 eV, ε₁ is negative for one polarisation and positive for another, and that is the widest of several such stretches. But to count as hyperbolic it has to be larger in size than ε₂ in both, and no such range is 0.05 eV wide. Within that stretch it comes nearest at 4.62 eV, where ε is −1.3 + 7.4i along a and 1.6 + 9.1i along b."]}, "run_times": {"this_property": ["r²SCAN single point with independent-particle optics (11 atoms, 216 k-points, 108-point k-mesh for the optics, 226 bands, k·p interpolation between the k-points): 70 s on 16 vCPUs (AMD EPYC)."]}}